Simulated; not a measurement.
{"formula": "LiTlPuCl5", "space_group": "C2/c", "property": "orbital make-up of the electronic states", "method": {"name": "r²SCAN+U (U = 1 eV on Pu), with Löwdin's projections of the states", "program": "dft", "known_error": "We haven't tested it with a U on an f shell, and without a U another choice of orbitals often changes a share by 10 to 60% of itself, and typically moves a centre by 0.1 eV, or by 0.3 for an early metal's d and 0.7 for a metal's p."}, "notes": ["The DFT code projects the states on free atoms' orbitals, made orthogonal by Löwdin's method, and our own script averages over energy, so counts and shares are approximate.", "A shell's centre is the mean energy of the middle 80% of its filled states, over all its element's atoms, and its marks are the means around their 10% and 90% points. Its count includes its share of the bonds, so a formally empty shell has one too.", "Energies are from the valence-band top, and states are counted down to −12 eV, or −17 for Tl 6s, Tl 6p, Pu 6d and Cl 3p. A shell may have gaps between its marks, so its centre is a mean and needn't be a level. Weight in a distant band can pull a mark far out, and the centre too.", "The U lowers the filled states of the shell that it acts on and raises the empty ones, so these figures depend on its size.", "In reality the 5f states of Pu are much changed by spin–orbit coupling and by correlation, which are left out, so their figures are only a rough guide.", "The shares of the highest filled and the lowest empty state are means over any states that are degenerate with them. Those within 0.3 eV can differ, since a flatter band nearby can outweigh that state.", "The rest of the states lies in shells that aren't named, such as most elements' outer s, or in no orbital, as between the atoms. Most metals' empty p shells aren't projected on, so their neighbours' counts and shares take in part of that weight.", "The d shell of Pu is wide enough to take in part of the neighbours' states, so its weight in the filled states can be too high.", "These states are calculated without spin–orbit coupling, which would split Tl 6p.", "The remaining notes are on the crystal's structure and ground state.", "With spin–orbit coupling a gap in r²SCAN+U is usually too narrow, so it needn't be nearer the real one than the gap without.", "r²SCAN+U can choose the wrong magnetic order, or give one to a crystal that really has none."], "caution": "The crystal's structure or ground state is in some doubt; see the notes after the results.", "values": {"filled_shells": {"Tl 6s": {"electrons_per_atom": 2.0, "centre_eV": -3.74, "lower_mark_eV": -4.9, "upper_mark_eV": -1.4}, "Tl 6p": {"electrons_per_atom": 0.6, "centre_eV": null, "lower_mark_eV": null, "upper_mark_eV": -2.2}, "Pu 6d": {"electrons_per_atom": 1.7, "centre_eV": null, "lower_mark_eV": null, "upper_mark_eV": -2.4}, "Pu 5f": {"electrons_per_atom": 5.2, "centre_eV": -0.55, "lower_mark_eV": -2.3, "upper_mark_eV": 0.0}, "Cl 3p": {"electrons_per_atom": 5.5, "centre_eV": -2.67, "lower_mark_eV": -3.8, "upper_mark_eV": -1.8}}, "shares_within_0.3_eV_of_the_valence_band_top_percent": {"Pu 5f": 91, "Cl 3p": 7, "the rest": 1}, "shares_within_0.3_eV_of_the_conduction_band_bottom_percent": {"Pu 5f": 92, "Cl 3p": 6, "the rest": 2}, "shares_of_the_highest_filled_state_percent": {"Pu 5f": 97, "Cl 3p": 2, "the rest": 1}, "shares_of_the_lowest_empty_state_percent": {"Pu 5f": 94, "Cl 3p": 5, "the rest": 2}, "other_spins_edge_below_the_valence_band_top_eV": 1.19, "other_spins_edge_above_the_conduction_band_bottom_eV": 1.67, "top_and_bottom_have_opposite_spins": false}, "structure": {"cell": {"a": 8.793, "b": 12.119, "c": 10.029, "beta": 112.39}, "sites": [["Li", "4e", 0, 0.3106, 0.25], ["Tl", "4e", 0, 0.6414, 0.25], ["Pu", "4a", 0, 0, 0], ["Cl", "4e", 0, 0.9067, 0.25], ["Cl", "8f", 0.1169, 0.1995, 0.1192], ["Cl", "8f", 0.1846, 0.4307, 0.4319]], "relaxed_in": "r²SCAN+U (U = 1 eV on Pu)", "starting_structure": "a calculated one from the Alexandria database"}, "ground_state": {"method": "r²SCAN+U", "program": "dft", "energy_above_hull_meV_per_atom": 47, "magnetic_order": "ferromagnetic", "kind_of_order_is_decided_in_this_method": false}, "notes_on_the_results": {"notes": ["Part of Tl 6p lies far down, among the s bands, which pull its lower mark down to −14.7 eV, and can pull its centre too, which comes out at −4.81 eV, so neither is given as a value.", "Part of Pu 6d lies far down, among the s bands, which pull its lower mark down to −14.9 eV, and can pull its centre too, which comes out at −5.80 eV, so neither is given as a value.", "The remaining notes are on the crystal's structure and ground state.", "The ground state's moments on plutonium are the spins alone, without the orbital moments that spin–orbit coupling brings. The real moments on plutonium, and their order, may be quite different, or they may vanish.", "The magnetic order is undecided, since the lowest states are too close to rank with confidence.", "The electrons with a U may settle in several states, and this is the lowest that a search found in this cell."]}, "run_times": {"this_property": ["r²SCAN+U single point with density of states (16 atoms, 48 k-points, 384-point k-mesh for the density of states, spin-polarised): 2.1 min on 16 vCPUs (Intel Xeon)."]}}